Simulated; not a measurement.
{"formula": "Li2CaLuF8", "space_group": "I-4", "property": "magnetic ground state among collinear orders", "method": {"name": "r²SCAN", "program": "dft", "known_error": "On oxides and halides that come out as metals without a U in our tests, it told rightly whether a magnet has a net moment or is an antiferromagnet in 25 of 44, and gave moments to 32 of 38 that have no magnetic order. Its competing phases and elements may have used any of our builds. Put on one zero, their energies agreed within 0.13 meV per atom in nine of ten, but about one magnetic run in fifty ended in another state."}, "notes": ["The moments are spins alone, and a site's is that within a sphere whose radius is about 0.4 of its atom's shortest bond.", "A label such as F1 counts that element's sites, in the structure's order.", "Without a U, r²SCAN can turn an insulating oxide or halide with moments into a metal.", "r²SCAN can give a metal moments that are too large, or that the real one lacks, and can choose the wrong order."], "caution": "Some of these results are doubtful; see the notes after them.", "structure": {"cell": {"a": 5.129, "c": 10.734}, "sites": [["Li", "2a", 0, 0, 0], ["Li", "2c", 0, 0.5, 0.25], ["Ca", "2b", 0, 0, 0.5], ["Lu", "2d", 0, 0.5, 0.75], ["F", "8g", 0.1498, 0.2781, 0.913], ["F", "8g", 0.1711, 0.7799, 0.3263]], "relaxed_in": "r²SCAN", "starting_structure": "a calculated one from the Alexandria database"}, "values": {"magnetic_order": "ferromagnetic", "kind_of_order_is_decided_in_this_method": false, "net_moment_μB_per_formula_unit": 1.0, "magnetisation_T": 0.083, "site_moments_μB": {"Lu": 0.13, "F1": 0.11, "F2": 0.1}, "spin_polarisation_at_fermi_level_percent": -100, "whole_band_gap_of_the_insulating_spin_eV": 9.09, "list_of_orders": [{"order": "parallel spins", "energy_meV_per_magnetic_atom": 0}, {"order": "no moments", "energy_meV_per_magnetic_atom": 72}]}, "ground_state": {"method": "r²SCAN", "program": "dft", "energy_above_hull_meV_per_atom": 67}, "notes_on_the_results": {"notes": ["A rougher run with slight opposed spins ended close enough in energy to parallel spins that those may not be the lowest, so the kind of order isn't decided.", "By their coarse meshes of k-points, the list's energies can be several meV off.", "The polarisation is averaged over about 0.1 eV, and is negative since it favours the minority spin.", "This is the lowest state found from five collinear starts. The list's distances and energies, per Lu, are from rougher runs with fewer k-points, on the structure relaxed from parallel spins. With the full k-points, and relaxed only where that promised a gain, the best other state lies 72 meV per Lu higher. One rougher run, whose opposed spins are slight within the atomic spheres, ended 17.8 meV per Lu above parallel spins, and isn't counted among the other states. So parallel spins may lead by less or not at all.", "The ground state's Fermi level lies about 0.1 eV below a gap of about 8.7 eV, with 1 hole between them for every 12 atoms. It is a half-metal, with its gap in the majority spin."]}}